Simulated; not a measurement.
{"formula": "Sr2Ca4La", "space_group": "P3m1", "property": "plasma frequency and Fermi velocity", "method": {"name": "r²SCAN", "program": "The DFT code and BoltzTraP2 26.3.1", "known_error": "In our tests on 28 metals, its plasma frequencies missed the measured ones by 13% in the median and were mostly too high, most of all in the magnets Fe and FeSn, at 1.7 and 2.6 times the measured."}, "notes": ["BoltzTraP2 interpolated the bands from 745 irreducible k-points. The sums over the Fermi surface are at 300 K, without spin–orbit coupling. The plasma frequency is Drude's, unscreened. All electrons are taken to have one mean free path λ, which isn't calculated. Correlations that make electrons heavier are left out.", "These are the figures of the magnetic order that is given, and can change much with that order.", "The remaining notes are on the crystal's structure and ground state.", "r²SCAN can give a metal moments that are too large, or that the real one lacks, and can choose the wrong order."], "caution": "Some of these results are doubtful; see the notes after them.", "values": {"plasma_frequency_eV": 0.99, "rms_fermi_velocity_1e5_m_per_s": 1.95, "resistivity_times_mean_free_path_1e-16_ohm_m2": 116, "lowest_plasma_frequency_eV": 0.14, "highest_plasma_frequency_eV": 1.2, "resistivity_times_mean_free_path_along_best_axis_1e-16_ohm_m2": 78.4, "resistivity_times_mean_free_path_along_worst_axis_1e-16_ohm_m2": null}, "structure": {"cell": {"a": 4.026, "c": 23.008}, "sites": [["Sr", "1a", 0, 0, 0], ["Sr", "1a", 0, 0, 0.294], ["Ca", "1b", "1/3", "2/3", 0.146], ["Ca", "1b", "1/3", "2/3", 0.4397], ["Ca", "1c", "2/3", "1/3", 0.5796], ["Ca", "1c", "2/3", "1/3", 0.8509], ["La", "1a", 0, 0, 0.7147]], "relaxed_in": "r²SCAN", "starting_structure": "a calculated one from the Alexandria database"}, "ground_state": {"method": "r²SCAN", "program": "dft", "energy_above_hull_meV_per_atom": 26, "magnetic_order": "antiferromagnetic"}, "notes_on_the_results": {"notes": ["The plasma frequency is 1.20 eV in the ab plane and 0.14 along c, with a root mean square of 0.99. On their own k-mesh, these sums have 0.45 states per eV and atom at the Fermi level.", "The resistivity times λ is 78.4 × 10⁻¹⁶ Ω m² in the ab plane and 2900 along c, with a harmonic mean of 116. A product of over 999 isn't given as a value, since it is only rough, and the k-mesh's noise can make it far too low.", "A plasma frequency under 0.2 eV may be mostly the k-mesh's noise."]}, "run_times": {"this_property": ["r²SCAN single point with band energies, 9 runs (14 atoms, 144 k-points, spin-polarised): from 65 s (bands at 19 k-points) to 6.0 min (bands at 745 k-points) on 16 vCPUs (AMD EPYC), summing to 31 min.", "BoltzTraP2, band interpolation and Boltzmann transport, 5 runs (14 atoms): from 6 s (36 bands, 19 irreducible k-points) to 10 s (36 bands, 745 irreducible k-points) on 4 vCPUs (AMD EPYC), summing to 37 s.", "Together these used 8.3 vCPU-hours."]}}